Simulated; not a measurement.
{"formula": "CaInGa4", "space_group": "P6/mmm", "property": "Bader charges", "method": {"name": "r²SCAN, with Bader's analysis of the density", "program": "our DFT code", "known_error": "In our tests on over 100 crystals, our DFT code's and VASP's mean charges of an element differed by 0.01 e in the median, and by about 0.3 e at most, in perchlorates, where our DFT code's match a calculation with all the electrons."}, "notes": ["A Bader charge is not an oxidation state: in a salt it's usually smaller, and in an alloy it also counts how the atoms share the space.", "Our own script averages the atoms' charges, and gives any maximum of the density on a bond between two like atoms of a non-metal or metalloid to those atoms.", "Electrons between the atoms, as in an electride, count as an atom's unless the density has a maximum there."], "values": {"mean_charges_e": {"Ca": 1.35, "In": 0.12, "Ga": -0.37}, "mean_basin_volumes_Å3": {"Ca": 14.4, "In": 21.5, "Ga": 21.9}}, "structure": {"cell": {"a": 4.636, "c": 6.628}, "sites": [["Ca", "1a", 0, 0, 0], ["In", "1b", 0, 0, 0.5], ["Ga", "4h", "1/3", "2/3", 0.2777]], "relaxed_in": "r²SCAN", "starting_structure": "a calculated one from the Alexandria database"}, "ground_state": {"method": "r²SCAN", "program": "our DFT code", "energy_above_hull_meV_per_atom": 116, "magnetic_order": "none"}, "notes_on_the_results": {"notes": ["The remaining notes are on the crystal's structure and ground state.", "The crystal's relaxation began in space group Cmmm with 6 atoms in the primitive cell, and ended within 0.03 Å of the higher symmetry of space group P6/mmm."]}, "run_times": {"this_property": ["Our DFT code, r²SCAN single point with Bader charges (6 atoms, 756 k-points): 26 s on 4 vCPUs (Intel Xeon)."]}}